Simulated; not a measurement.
{"formula": "AgCuHgSiS4", "space_group": "I-4", "property": "doping limits", "method": {"name": "r²SCAN supercells of the charged native defects, at one k-point, corrected for their size, and set against HSE06's band edges", "program": "VASP 6.6.1, with our DFT code for the band edges and the permittivity, and pydefect 0.10.1 for the correction", "known_error": "Where two crystals' limits differed by 0.75 eV or more, the one with the lower value had reached the higher measured carrier density in 26 of 26 p-type pairs, mostly against three oxides, and 36 of 47 n-type ones, and in wide gaps the limits can be too hopeful by 0.7 eV or more."}, "notes": ["A limit is the Fermi level at which the first of these native defects costs nothing, and says nothing of whether a dopant dissolves or is shallow.", "The remaining notes are on the crystal's structure and ground state.", "r²SCAN puts Cu's and Ag's filled d levels too high, so such a compound's gap is typically 0.6 to 1.1 eV too narrow, and can close."], "caution": "Some of these results are doubtful; see the notes after them.", "structure": {"cell": {"a": 5.574, "c": 10.657}, "sites": [["Ag", "2a", 0, 0, 0], ["Cu", "2b", 0, 0, 0.5], ["Hg", "2c", 0, 0.5, 0.25], ["Si", "2d", 0, 0.5, 0.75], ["S", "8g", 0.197, 0.2662, 0.6277]], "relaxed_in": "r²SCAN", "starting_structure": "a calculated one from the Open Quantum Materials Database"}, "values": {"host_band_gap_eV": 1.46, "p_type_limit_above_valence_band_eV": null, "n_type_limit_below_conduction_band_eV": 0.49, "growth_for_these_limits": "the best for each doping", "are_only_lower_bounds": true}, "ground_state": {"method": "r²SCAN", "program": "our DFT code", "energy_above_hull_meV_per_atom": 7, "magnetic_order": "none"}, "notes_on_the_results": {"notes": ["The limits are from vacancies of Ag, Cu, Hg, Si and S; the vacancy of a whole SiS₄ ion; interstitial Ag, Cu, Hg, Si and S; the antisites S on Ag, S on Cu, S on Hg, S on Si, Ag on S, Cu on S, Hg on S, Hg on Ag, Hg on Cu, Si on Ag, Si on Cu, Si on Hg, Ag on Hg, Cu on Hg, Cu on Si and Si on S. Net charges are in brackets, with any spin. With its electrons paired, each is taken at its usual charges, or, if it has none, at growing charges of both signs, up to one that is too great for it, and beyond 4 only as far as its ions' full charges lead. Unpaired electrons are tried where one of those states has a level for them. A listed state needn't be the defect's stable one anywhere in the gap, and at a high charge may include carriers that the host traps beside it. No molecular ion was calculated as an interstitial. The supercell has 48 atoms, and its images lie 10.3 Å apart. There, at one mean-value k-point, away from Γ, VASP relaxed 78 defect structures with PBEsol, and then, with r²SCAN, each defect's best at each charge that it held. A relaxation stops, often at its first step in the second functional, once it is predicted to gain under 4 meV more in the first or 8 meV in the second, and that gain is counted. One that runs out of steps may have up to 50 meV left. The size correction (after Kumagai and Oba) uses a static permittivity of 10.4 to 15.5 by axis.", "Aligned by the mean electrostatic potential, HSE06's valence-band top lies 0.65 eV below r²SCAN's, and its conduction-band bottom 0.20 eV above r²SCAN's, whose gap is 0.62 eV with the supercell's settings. These values leave out spin–orbit coupling, which narrows the ground state's gap by 0.03 eV. The chemical potentials are bounded by the crystal's competing phases, calculated in our DFT code with r²SCAN at 0 K. Any lower form of its own formula is ignored. These energies put the crystal 7 meV per atom above its competing phases of other formulas, which is within the functional's error, so it is taken as level with them, which narrows the chemical potentials' range or fixes them.", "p-type limit: not settled, since the whole cell rearranged around one form of interstitial Hg (2+), which might pin first. The structures that did settle put it at 0.58 eV or more, counted from the valence-band top into the gap. With the Fermi level at that value, Hg on Ag (+) costs nothing. This is with chemical potentials, counted from the elements at 0 K, of −0.10 eV for Ag, −0.38 eV for Cu, −0.04 eV for Hg, −1.40 eV for Si and −0.44 eV for S, in equilibrium with solid Ag₂HgSiS₄ (structure by analogy), solid Cu₂HgSiS₄ from the Materials Project, solid HgS from the Materials Project, solid SiS₂ from the Materials Project and solid Cu₃SiS₄ from Alexandria. The limit depends on how stable solid Ag₂HgSiS₄ and solid Cu₃SiS₄ really are, for which only a predicted structure was used.", "In that growth, with the Fermi level at the valence-band top, the formation energies, in the order in which the donors would pin it, are −0.58 eV for Hg on Ag (+), −0.41 eV for Hg on Cu (+), −0.25 eV for Si on Cu (3+), 0.08 eV for Hg on S (2+), 0.23 eV for Si on Ag (3+), 0.68 eV for interstitial Si (4+), 0.31 eV for interstitial Cu (+), 0.67 eV for Si on Hg (2+), 1.38 eV for the SiS₄ vacancy (4+), 0.72 eV for the S vacancy (2+), 0.83 eV for interstitial Hg (2+), 0.50 eV for interstitial Ag (+), 2.19 eV for Ag on S (3+), 2.55 eV for Cu on S (3+), 1.05 eV for Hg on S (+, spin 1/2), 1.15 eV for Ag on S (+), 2.39 eV for S on Si (2+), 1.36 eV for Cu on S (+), 1.57 eV for interstitial Hg (+, spin 1/2), 1.66 eV for S on Cu (+), 1.94 eV for S on Ag (+) and 2.60 eV for S on Si (+, spin 1/2). Where a defect costs more at a greater charge, by these energies it never takes that charge with the Fermi level in the gap. Hg on Ag (+) has 4 S at 2.56 Å, where Ag had 4 S at 2.53 Å.", "n-type limit: 0.49 eV, counted from the conduction-band bottom into the gap. With the Fermi level there, Ag on Hg (−) costs nothing. This is with chemical potentials, counted from the elements at 0 K, of −0.08 eV for Ag, −0.36 eV for Cu, 0.00 eV for Hg, −1.32 eV for Si and −0.48 eV for S, in equilibrium with elemental Hg, solid Ag₂HgSiS₄ (structure by analogy), solid Cu₂HgSiS₄ from the Materials Project, solid HgS from the Materials Project and solid SiS₂ from the Materials Project. The limit depends on how stable solid Ag₂HgSiS₄ really is, for which only a predicted structure was used.", "In that growth, with the Fermi level at the conduction-band bottom, the formation energies, in the order in which the acceptors would pin it, are −0.49 eV for Ag on Hg (−), −0.41 eV for the Cu vacancy (−), −0.32 eV for the Ag vacancy (−), −0.19 eV for Cu on Hg (−), −0.21 eV for the Hg vacancy (2−), 1.08 eV for Cu on Si (3−), 0.72 eV for Cu on Si (2−, spin 1/2), 2.65 eV for the Si vacancy (4−), 2.25 eV for the Si vacancy (3−, spin 1/2), 1.66 eV for the S vacancy (2−), 0.91 eV for the Hg vacancy (−, spin 1/2), 3.20 eV for Ag on S (3−), 3.78 eV for Cu on S (3−), 2.82 eV for interstitial S (2−), 2.94 eV for Ag on S (2−, spin 1/2), 1.47 eV for the S vacancy (−, spin 1/2), 3.10 eV for Cu on S (2−, spin 1/2), 3.29 eV for Hg on S (2−), 3.59 eV for Si on S (2−), 2.42 eV for Cu on S (−), 2.74 eV for Ag on S (−), 2.89 eV for interstitial S (−, spin 1/2) and 3.16 eV for Si on S (−, spin 1/2). Where a defect costs more at a greater charge, by these energies it never takes that charge with the Fermi level in the gap. For Hg on S (4−) there is only a rough estimate from PBEsol, by which it would pin the Fermi level later. Ag on Hg (−) has 4 S at 2.56 Å, where Hg had 4 S at 2.60 Å.", "Interstitial Ag (2+), S on Ag (3+), S on Ag (2+), S on Cu (3+), S on Cu (2+), S on Hg (4+), S on Hg (2+), S on Hg (3+), S on Hg (+), Ag on S (2+), Cu on S (2+), Hg on S (4+) and Hg on S (3+) are left out, since each doesn't hold that charge here, and takes electrons from the valence band or from distant atoms. Hg on S (−) is left out, since it doesn't hold that charge here, and gives electrons to the conduction band or to distant atoms. Whether a defect holds a charge was tested only in PBEsol or r²SCAN, so a state that is left out might be held with the Fermi level between r²SCAN's band edge and HSE06's. Ag on Cu and Cu on Ag weren't calculated, being neutral at the ions' usual charges. But such an added ion may take another charge, so a limit may be too hopeful. A hole or an electron in a wide orbital that is made of a band's own states is taken to move with that band's edge from r²SCAN to HSE06. The formation energies above include that change, which is 1.30 eV for Ag on S (3+), 1.30 eV for Cu on S (3+), 0.65 eV for the Hg vacancy (−, spin 1/2), 0.39 eV for Ag on S (−), 0.20 eV for Ag on S (2−, spin 1/2), 0.39 eV for Cu on S (3−), 0.20 eV for Cu on S (2−, spin 1/2) and 0.39 eV for Hg on S (2−)."]}, "run_times": {"this_property": ["Our DFT code, r²SCAN single point (8 atoms, 4×4×4 k-mesh): 6 s on 4 vCPUs (AMD EPYC).", "Our DFT code, HSE06 single point with band energies (8 atoms, 5×5×5 k-mesh, bands at 2 k-points): 60 s on 16 vCPUs (AMD EPYC).", "Our DFT code, r²SCAN single point with band energies (8 atoms, 128 k-points, bands at 4 k-points): 11 s on 4 vCPUs (AMD EPYC).", "Our DFT code, r²SCAN DFPT Γ-point phonons, permittivity and Born charges with their ground state (8 atoms, 245 k-points, 980-point k-mesh for the density and further k-points of its own for the field's response): 62 s on 16 vCPUs (AMD EPYC).", "pydefect, finite-size charge corrections, 123 runs: 2 to 3 s each on 4 vCPUs, summing to 4.3 min.", "Its runs, timed or not, include those on the perfect crystal, and any on an element, but not those behind its hull of competing phases."]}}